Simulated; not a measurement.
{"formula": "Ba3MgZn2", "space_group": "P4/mmm", "property": "Bader charges", "method": {"name": "r²SCAN, with Bader's analysis of the density", "program": "our DFT code", "known_error": "In our tests on over 100 crystals, our DFT code's and VASP's mean charges of an element differed by 0.01 e in the median, and by about 0.3 e at most, in perchlorates, where our DFT code's match a calculation with all the electrons."}, "notes": ["Sites are numbered by element in the order of the structure's list, and are given only where an element's atoms differ by 0.05 e or more.", "A Bader charge is not an oxidation state: in a salt it's usually smaller, and in an alloy it also counts how the atoms share the space.", "Our own script averages the atoms' charges, and gives any maximum of the density on a bond between two like atoms of a non-metal or metalloid to those atoms.", "Electrons between the atoms, as in an electride, count as an atom's unless the density has a maximum there."], "values": {"mean_charges_e": {"Ba": 0.99, "Mg": -0.75, "Zn": -1.11}, "charges_of_unlike_sites_e": {"Ba1": 1.05, "Ba2": 0.96}, "mean_basin_volumes_Å3": {"Ba": 33.0, "Mg": 43.8, "Zn": 37.9}}, "structure": {"cell": {"a": 4.132, "c": 12.803}, "sites": [["Ba", "1a", 0, 0, 0], ["Ba", "2g", 0, 0, 0.3128], ["Mg", "1d", 0.5, 0.5, 0.5], ["Zn", "2h", 0.5, 0.5, 0.1614]], "relaxed_in": "r²SCAN", "starting_structure": "a calculated one from the Alexandria database"}, "ground_state": {"method": "r²SCAN", "program": "our DFT code", "energy_above_hull_meV_per_atom": 37, "magnetic_order": "none"}, "run_times": {"this_property": ["Our DFT code, r²SCAN single point with Bader charges (6 atoms, 392 k-points): 17 s on 4 vCPUs (AMD EPYC)."]}}